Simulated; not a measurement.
{"formula": "MgZr2Zn", "space_group": "Cm", "property": "orbital make-up of the electronic states", "method": {"name": "r²SCAN, with Löwdin's projections of the states", "program": "our DFT code", "known_error": "In our tests on 61 crystals, our DFT code and VASP agreed within 0.05 eV on a centre and 1 point on a share nine times in ten, but another choice of orbitals often changes a share by 10 to 60% of itself, and typically moves a centre by 0.1 eV, or by 0.3 for an early metal's d and 0.7 for a metal's p."}, "notes": ["Our DFT code projects the states on free atoms' orbitals, made orthogonal by Löwdin's method, and our own script averages over energy, so counts and shares are approximate.", "A shell's centre is the mean energy of the middle 80% of its filled states, over all its element's atoms, and its marks are the means around their 10% and 90% points. Its count includes its share of the bonds, so a formally empty shell has one too.", "In our tests against measurement (in arXiv:1505.05245 and arXiv:2007.11150), r²SCAN put the d states of Zn and Cd 1.6 to 3.2 eV too high.", "Energies are from the Fermi level, and states are counted down to −17 eV. A shell may have gaps between its marks, so its centre is a mean and needn't be a level. Weight in a distant band can pull a mark far out, and the centre too.", "Densities of states are of both spins, and are converged to about 5%, except beside narrow peaks and in dips. Those at the Fermi level are averaged over about 0.1 eV, so beside a steep edge they take in its tail.", "The rest of the states lies in shells that aren't named, such as most elements' outer s, or in no orbital, as between the atoms. Most metals' empty p shells aren't projected on, so their neighbours' counts and shares take in part of that weight."], "values": {"filled_shells": {"Zr 4d": {"electrons_per_atom": 3.5, "centre_eV": -1.34, "lower_mark_eV": -3.4, "upper_mark_eV": -0.3}, "Zn 3d": {"electrons_per_atom": 9.9, "centre_eV": -7.19, "lower_mark_eV": -7.3, "upper_mark_eV": -7.1}}, "states_at_the_fermi_level_per_eV_per_atom": 0.8, "mean_states_per_eV_per_atom_in_ranges_from_the_fermi_level": {"−1.5 to 0 eV": 0.92, "−0.3 to 0 eV": 0.73, "0 to 0.3 eV": 0.85, "0 to 1.5 eV": 0.66}, "shares_at_the_fermi_level_percent": {"Zr 4d": 72, "the rest": 28}, "states_at_the_fermi_level_per_eV_per_atom_of_its_element": {"Zr 4d": 1.15, "Zn 3d": 0.012}}, "structure": {"cell": {"a": 10.779, "b": 3.205, "c": 5.116, "beta": 113.93}, "sites": [["Mg", "2a", 0, 0, 0], ["Zr", "2a", 0.2217, 0, 0.6692], ["Zr", "2a", 0.4585, 0, 0.4661], ["Zn", "2a", 0.7201, 0, 0.1567]], "relaxed_in": "r²SCAN", "starting_structure": "a calculated one from the Alexandria database"}, "ground_state": {"method": "r²SCAN", "program": "our DFT code", "energy_above_hull_meV_per_atom": 96, "magnetic_order": "none"}, "notes_on_the_results": {"notes": ["Within 1.5 eV of the Fermi level the density of states, per eV and atom and averaged over about 0.1 eV, is highest (1.13) at −1.05 eV. It stays above half of that from −1.98 to +0.42 eV, which reaches beyond those 1.5 eV. Within 1.5 eV of the Fermi level it is lowest (0.48) at +0.65 eV."]}, "run_times": {"this_property": ["Our DFT code, r²SCAN single point with density of states (4 atoms, 1,152 k-points, 6,174-point k-mesh for the density of states): 52 s on 16 vCPUs (Intel Xeon)."]}}